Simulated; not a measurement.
{"formula": "ErMo2SbO9", "space_group": "C2/c", "property": "band gap", "method": {"name": "HSE06, without phonons or spin–orbit coupling, but for the values that name the coupling", "program": "our DFT code"}, "notes": ["HSE06's band edges were sought on its k-mesh, at points where the ground state's bands lie at or near their edges, and where its own levels pointed to a narrower gap. So a place that symmetry doesn't fix is usually taken from those bands, and is only rough.", "Real 4f levels can lie within the gap, and absorb light below it.", "Coordinates of k are in the reciprocal axes of the conventional cell.", "The remaining notes are on the crystal's structure and ground state.", "Er is calculated as trivalent, with its 4f electrons held in the core, so their moment and levels are left out. Its PAW file is pslibrary's, regenerated with an added f projector that was set by agreement with VASP.", "The ground state's values with spin–orbit coupling are our DFT code's without it, plus the changes that VASP finds in r²SCAN, since our DFT code can't add it with our PAW files that hold 4f electrons in the core."], "caution": "Some of these results are doubtful; see the notes after them.", "structure": {"cell": {"a": 12.85, "b": 14.012, "c": 10.65, "beta": 123.96}, "sites": [["Er", "4e", 0, 0.1262, 0.25], ["Er", "4e", 0, 0.6705, 0.25], ["Mo", "8f", 0.1529, 0.1069, 0.0263], ["Mo", "8f", 0.246, 0.1883, 0.695], ["Sb", "8f", 0.1353, 0.4812, 0.5337], ["O", "8f", 0.0183, 0.4411, 0.6017], ["O", "8f", 0.0812, 0.0137, 0.8983], ["O", "8f", 0.0824, 0.215, 0.9321], ["O", "8f", 0.116, 0.2629, 0.2705], ["O", "8f", 0.1321, 0.0886, 0.1751], ["O", "8f", 0.1399, 0.1658, 0.5021], ["O", "8f", 0.1781, 0.2701, 0.7541], ["O", "8f", 0.1867, 0.4085, 0.922], ["O", "8f", 0.2153, 0.4239, 0.2027]], "relaxed_in": "r²SCAN", "starting_structure": "a calculated one from the Materials Project"}, "values": {"band_gap_eV": 4.21, "gap_type": "indirect", "valence_top_at": "Γ", "conduction_bottom_at": "near k = (0.42, 0, 0.07)", "least_direct_gap_eV": 4.25, "least_direct_gap_at": "near k = (0.34, 0, 0.09)", "band_gap_with_spin_orbit_eV": 4.21, "least_direct_gap_with_spin_orbit_eV": 4.25}, "ground_state": {"method": "r²SCAN", "program": "our DFT code", "energy_above_hull_meV_per_atom": 0, "band_gap_eV": 3.42, "band_gap_with_spin_orbit_eV": 3.42, "magnetic_order_without_4f_moments": "none"}, "notes_on_the_results": {"notes": ["At their nearest, the two edges' k-points lie 0.28 Å⁻¹ apart.", "Spin–orbit coupling doesn't change the gap in VASP's r²SCAN on this structure, and so is taken not to change HSE06's. That is only an estimate. The least direct gap with it is estimated in the same way. The coupling can't be added in our DFT code, since our PAW files with 4f electrons in the core are only scalar-relativistic."], "on_the_method": {"known_error": "In our tests on 35 oxides of early transition metals to which it gave over 4 eV, HSE06's gap was always wider than the measured one, mostly an edge of absorption, by 1.0 eV on average."}}, "run_times": {"this_property": ["Our DFT code, HSE06 single point with band energies (52 atoms, 2×2×2 k-mesh, bands at 2 k-points): 5.3 min on 32 vCPUs (AMD EPYC)."]}}